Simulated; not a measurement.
{"formula": "Pb2(SO4)F2", "space_group": "C2/c", "property": "band gap under pressure", "method": {"name": "r²SCAN, from cells of slightly less and more volume with the shape and atoms relaxed, at 0 K", "program": "dft", "known_error": "In our tests of r²SCAN on nine mostly stiff crystals without moments, the gap's dE/d ln V was on average 1.0 eV from the measured one and its dE/dP 7 meV per GPa, though a soft crystal's error per GPa can be many times that."}, "notes": ["The slopes leave out spin–orbit coupling, which can change them.", "The remaining notes are on the crystal's structure and ground state.", "The gap in r²SCAN is typically 20 to 30% too narrow, by our tests.", "With spin–orbit coupling a gap in r²SCAN is usually too narrow, so it needn't be nearer the real one than the gap without."], "caution": "Some of these results are doubtful; see the notes after them.", "values": {"gap_slope_with_pressure_meV_per_GPa": 12.3, "gap_slope_with_log_volume_eV": -0.89, "least_direct_gap_slope_with_log_volume_eV": -1.21, "hydrostatic_bulk_modulus_GPa": 72.5}, "structure": {"cell": {"a": 14.317, "b": 4.434, "c": 8.643, "beta": 107.91}, "sites": [["Pb", "8f", 0.155, -0.0118, 0.0765], ["S", "4e", 0, 0.5463, 0.25], ["O", "8f", -0.0054, 0.2562, 0.6077], ["O", "8f", 0.0899, 0.3609, 0.2874], ["F", "8f", 0.2471, 0.4677, 0.1209]], "relaxed_in": "r²SCAN", "starting_structure": "a measured one from the Crystallography Open Database"}, "ground_state": {"method": "r²SCAN", "program": "dft", "energy_above_hull_meV_per_atom": 0, "band_gap_eV": 4.25, "band_gap_with_spin_orbit_eV": 3.73, "magnetic_order": "none"}, "notes_on_the_results": {"notes": ["With 2% less and more volume (steps of 0.02 in ln V), and the shape and atoms relaxed, the pressure changes by +1.53 and −1.37 GPa, which is a bulk modulus of 72.5 GPa. Each 1% of volume changes a by 0.36%, b by 0.31% and c by 0.31%, and the angles too.", "The r²SCAN gap changes by +18 meV when squeezed and by −18 meV when stretched, so dE/d ln V is −0.89 eV and dE/dP is 12.3 meV per GPa.", "The least direct gap changes by +25 meV when squeezed and by −23 meV when stretched, so its dE/d ln V is −1.21 eV and its dE/dP is 16.7 meV per GPa.", "A slope of under 1 eV in the volume is within the method's error, so even its sign is unsure."]}, "run_times": {"this_property": ["r²SCAN relaxation in a fixed cell, 9 runs (18 atoms, 144 k-points): from 10 s (1 step) to 28 s (5 steps) on 16 vCPUs (AMD EPYC), summing to 2.9 min.", "r²SCAN single point with band energies, 3 runs (18 atoms, 36 k-points, bands at 46 k-points): 8 to 10 s each on 16 vCPUs (AMD EPYC), summing to 28 s.", "Together these used 54 vCPU-minutes."]}}